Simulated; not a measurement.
{"formula": "Ca3ZrSi2O9", "space_group": "P2_1/c", "property": "dielectric response", "method": {"name": "r²SCAN perturbation theory, at 0 K", "program": "dft", "known_error": "In our tests against measurements, in r²SCAN, electronic permittivities under 5, in transition metals' compounds, were typically 10% off (4 crystals), and static ones under 20 were 4% off (85, mostly measured at room temperature)."}, "notes": ["The indices and the reflectance, at normal incidence, hold well below the gap and above the vibrations, and the polarisability is by Clausius and Mossotti's relation. A single permittivity is a mean over directions, and the single index and the reflectance follow from the mean electronic permittivity. The principal indices are listed lowest first, and the birefringence is their spread.", "Tensors have x along a and y in the plane of a and b, and a Born tensor is that of the atom at its site's listed position, with a row for each direction of the field. An element's sites are numbered in the structure's order.", "The listed frequencies are harmonic, at Γ and transverse, with each degenerate set given once. Stability away from Γ wasn't calculated.", "The remaining notes are on the crystal's structure and ground state.", "The gap in r²SCAN is typically 20 to 30% too narrow, by our tests."], "values": {"static_permittivity": 11.6, "electronic_permittivity": 3.12, "ionic_permittivity": 8.44, "refractive_index": 1.77, "principal_refractive_indices": [1.752, 1.767, 1.78], "birefringence": 0.027, "reflectance_below_the_gap": 0.077, "electronic_polarisability_Å3_per_formula_unit": 19.3, "static_permittivity_tensor": [[12.6, 0, -0.2], [0, 12.0, 0], [-0.2, 0, 10.1]], "electronic_permittivity_tensor": [[3.16, 0, 0.01], [0, 3.07, 0], [0.01, 0, 3.12]], "born_charges_e": [{"site": "Ca1", "mean": 2.48, "tensor": [[2.47, 0.06, 0.03], [0.1, 2.5, -0.26], [0, -0.16, 2.48]]}, {"site": "Ca2", "mean": 2.36, "tensor": [[2.59, 0.29, -0.06], [0.14, 2.34, -0.15], [-0.05, -0.23, 2.15]]}, {"site": "Ca3", "mean": 2.43, "tensor": [[2.36, -0.04, -0.08], [0.09, 2.3, 0.21], [0.04, 0.17, 2.64]]}, {"site": "Zr", "mean": 4.76, "tensor": [[5.19, 0.45, 0.24], [0.45, 4.12, 0.2], [0.05, 0.4, 4.99]]}, {"site": "Si1", "mean": 3.13, "tensor": [[2.96, 0.19, 0.06], [-0.01, 3.37, -0.19], [0.08, -0.59, 3.07]]}, {"site": "Si2", "mean": 3.13, "tensor": [[3.16, 0.27, -0.03], [0.16, 3.2, 0.24], [0.08, 0.48, 3.02]]}, {"site": "O1", "mean": -2.09, "tensor": [[-2.08, 0.51, 0.67], [0.42, -2.05, -0.46], [0.64, -0.53, -2.15]]}, {"site": "O2", "mean": -2.24, "tensor": [[-2.21, 0.05, -0.65], [-0.02, -2.37, 0.28], [-0.55, 0.32, -2.13]]}, {"site": "O3", "mean": -2.01, "tensor": [[-1.45, -0.22, 0.08], [-0.17, -2.64, -0.25], [0.07, -0.37, -1.95]]}, {"site": "O4", "mean": -1.86, "tensor": [[-1.61, -0.06, -0.09], [-0.03, -1.65, 0.12], [-0.09, 0.19, -2.33]]}, {"site": "O5", "mean": -2.07, "tensor": [[-1.97, 0.64, -0.76], [0.48, -2.16, 0.43], [-0.72, 0.49, -2.09]]}, {"site": "O6", "mean": -2.24, "tensor": [[-2.86, -0.21, 0.63], [-0.4, -1.9, 0.28], [0.55, 0.06, -1.96]]}, {"site": "O7", "mean": -1.91, "tensor": [[-1.75, -0.2, -0.13], [-0.13, -2.04, -0.14], [-0.09, -0.1, -1.93]]}, {"site": "O8", "mean": -1.9, "tensor": [[-1.76, -0.07, 0.07], [-0.02, -1.58, -0.18], [0.07, -0.21, -2.37]]}, {"site": "O9", "mean": -1.96, "tensor": [[-3.02, -0.07, 0.02], [-0.02, -1.44, 0.18], [-0.09, 0.22, -1.43]]}], "infrared_active_frequencies_cm-1": [83, 93, 96, 98, 104, 120, 124, 128, 138, 141, 147, 149, 154, 164, 167, 175, 179, 180, 186, 197, 198, 201, 211, 229, 231, 231, 238, 238, 249, 251, 261, 267, 273, 273, 279, 288, 290, 296, 301, 320, 321, 331, 341, 342, 354, 360, 361, 375, 376, 388, 403, 404, 417, 426, 440, 454, 454, 475, 478, 482, 489, 499, 500, 512, 514, 530, 541, 569, 571, 624, 628, 659, 665, 853, 856, 917, 918, 946, 950, 969, 973, 983, 985, 1031, 1035, 1040, 1048], "permittivity_that_each_adds": [0.09, 0.72, 0.42, 0.29, 0.1, 0.01, 0.01, 0.01, 0.0, 0.01, 0.08, 0.26, 0.22, 0.05, 0.15, 0.02, 0.22, 0.11, 0.0, 0.17, 0.05, 0.21, 0.05, 0.19, 0.08, 0.35, 0.09, 0.55, 0.11, 0.48, 0.02, 0.04, 0.02, 0.09, 0.28, 0.03, 0.39, 0.09, 0.08, 0.0, 0.06, 0.0, 0.21, 0.0, 0.03, 0.06, 0.0, 0.01, 0.24, 0.14, 0.06, 0.04, 0.05, 0.04, 0.08, 0.01, 0.29, 0.07, 0.01, 0.09, 0.07, 0.04, 0.03, 0.03, 0.0, 0.01, 0.09, 0.01, 0.0, 0.04, 0.01, 0.0, 0.0, 0.0, 0.08, 0.06, 0.02, 0.03, 0.04, 0.03, 0.06, 0.04, 0.01, 0.0, 0.02, 0.0, 0.04], "other_optical_frequencies_cm-1": [86, 92, 94, 98, 107, 123, 125, 129, 133, 138, 143, 145, 148, 154, 164, 169, 173, 176, 176, 192, 192, 198, 199, 210, 212, 216, 230, 238, 242, 252, 252, 259, 261, 265, 277, 281, 284, 290, 293, 297, 303, 310, 320, 325, 325, 342, 348, 354, 357, 361, 372, 375, 395, 400, 405, 408, 428, 430, 442, 456, 460, 471, 488, 492, 514, 517, 536, 549, 550, 565, 570, 571, 619, 620, 667, 669, 852, 857, 921, 921, 946, 957, 958, 979, 984, 1014, 1029, 1036, 1036, 1040], "highest_polar_longitudinal_frequency_cm-1": 1090}, "measured": ["Measured: refractive index 1.652 (baghdadite, at 589 nm, least principal value).", "Measured: refractive index 1.658 (baghdadite, at 589 nm, middle principal value).", "Measured: refractive index 1.652 (baghdadite, single crystal, at 589 nm, least principal value, natural, about 11% Ti on Zr site).", "Measured: static permittivity 10.6 (cuspidine, ceramic, microwave frequency).", "Measured: static permittivity 10.6 (ceramic, at microwave frequency)."], "structure": {"cell": {"a": 7.374, "b": 10.181, "c": 10.425, "beta": 91.09}, "sites": [["Ca", "4e", 0.1183, 0.1721, 0.0883], ["Ca", "4e", 0.3646, 0.0788, 0.3871], ["Ca", "4e", 0.3732, 0.6955, 0.4003], ["Zr", "4e", 0.1228, 0.5643, 0.1149], ["Si", "4e", 0.1674, 0.6234, 0.6833], ["Si", "4e", 0.4017, 0.1352, 0.809], ["O", "4e", 0.0856, 0.0047, 0.2532], ["O", "4e", 0.095, 0.111, 0.511], ["O", "4e", 0.1063, 0.7363, 0.2436], ["O", "4e", 0.1418, 0.6191, 0.5308], ["O", "4e", 0.3061, 0.5002, 0.2631], ["O", "4e", 0.3425, 0.6083, 0.0154], ["O", "4e", 0.3557, 0.235, 0.2246], ["O", "4e", 0.3792, 0.1679, 0.9585], ["O", "4e", 0.3834, 0.6063, 0.7265]], "relaxed_in": "r²SCAN", "starting_structure": "a measured one from the Crystallography Open Database"}, "ground_state": {"method": "r²SCAN", "program": "dft", "energy_above_hull_meV_per_atom": 0, "magnetic_order": "none"}, "notes_on_the_results": {"notes": ["Of the 8.44 that the ions add to the mean permittivity, 0.72 comes from the vibration at 93 cm⁻¹ (kinetic energy 56% O and 31% Ca). The polar vibrations' mean frequency, weighted by what each adds and taken over inverse squares, is 172 cm⁻¹.", "The lowest optical vibration's kinetic energy is 41% O, 35% Ca and 20% Zr, and the highest one's 59% O and 40% Si.", "The structure's symmetry forbids piezoelectricity."]}, "run_times": {"this_property": ["r²SCAN DFPT Γ-point phonons, permittivity and Born charges with their ground state (60 atoms, 12 k-points, further k-points of its own for the field's response): 5.7 min on 16 vCPUs (AMD EPYC)."]}}